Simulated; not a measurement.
{"formula": "Mg2CrF6", "space_group": "P4_2/mnm", "property": "phonon spectrum", "method": {"name": "harmonic phonons by finite displacements in r²SCAN+U", "program": "Our DFT code for the forces and phonopy 4.13 for the interpolation, with our own scripts for the force constants and sums", "known_error": "In our tests of r²SCAN, 11 of 136 crystals with a measured structure had an imaginary mode, and in 7 crystals whose lowest mode was at 20i to 73i cm⁻¹, VASP's lay within 9 cm⁻¹ of it."}, "notes": ["The force constants are from frozen waves at 6 distinct wavevectors, on a superlattice that is at least 9 Å across.", "The LO–TO splitting is from Born charges and ε∞ found by perturbation theory in our DFT code with PBEsol+U, on the crystal as relaxed in PBEsol+U, with a U of 2.8 eV on Cr, so the longitudinal modes and the highest frequency are less sure than the rest.", "The optical frequencies at Γ are without the shift of the longitudinal modes.", "The zone's boundary is listed only where a wave doubles the cell.", "The dispersion's lines are in the reciprocal axes of the conventional cell, and run from Γ up to the wave that doubles the primitive cell. A point with * is interpolated, which is least sure for the lowest branches, and can make a real mode imaginary. At ζ = 0 the longitudinal modes have their shift for that direction. On a superlattice under 10 Å across, a low mode with * can be off by half or more, as one was in our test of HfVGe.", "A negative frequency is an imaginary one.", "The remaining notes are on the crystal's structure and ground state.", "In our tests on five chlorides and bromides, the gap in r²SCAN with a U was up to 1.5 eV too narrow. We have tested no fluoride, whose gap may be several eV too narrow.", "r²SCAN+U can choose the wrong magnetic order, or give one to a crystal that really has none."], "caution": "Some of these results are doubtful; see the notes after them.", "structure": {"cell": {"a": 4.634, "c": 9.571}, "sites": [["Mg", "4e", 0, 0, 0.332], ["Cr", "2a", 0, 0, 0], ["F", "4f", 0.3058, 0.3058, 0], ["F", "8j", 0.2976, 0.2976, 0.3229]], "relaxed_in": "r²SCAN+U (U = 1 eV on Cr)", "starting_structure": "a guess, made by putting other elements into a known structure and scaling its cell"}, "values": {"has_imaginary_modes": true, "most_imaginary_frequency_cm-1": -96, "most_imaginary_at": "M", "highest_frequency_cm-1": 600, "optical_frequencies_at_gamma_cm-1": [-54, -54, 76, 116, 116, 129, 166, 176, 176, 183, 194, 194, 205, 205, 213, 213, 219, 242, 251, 255, 255, 264, 281, 287, 287, 309, 328, 328, 343, 344, 344, 349, 371, 377, 381, 381, 398, 404, 416, 416, 420, 449, 465, 465, 474, 474, 497, 498, 500, 513, 553], "highest_longitudinal_frequency_at_gamma_cm-1": 600, "frequencies_at_zone_boundary_cm-1": {"M": [-96, -96, 78, 78, 103, 103, 139, 139, 156, 156, 169, 169, 181, 181, 185, 185, 187, 187, 190, 190, 228, 228, 256, 256, 286, 286, 290, 290, 319, 319, 345, 345, 356, 356, 372, 372, 382, 382, 408, 408, 418, 418, 434, 434, 466, 466, 477, 477, 484, 484, 490, 490, 511, 511], "A": [-94, -94, 75, 75, 108, 108, 140, 140, 167, 167, 169, 169, 173, 173, 185, 185, 190, 190, 208, 208, 220, 220, 255, 255, 268, 268, 284, 284, 306, 306, 356, 356, 357, 357, 394, 394, 399, 399, 405, 405, 410, 410, 420, 420, 466, 466, 477, 477, 480, 480, 493, 493, 510, 510], "Z": [-64, -64, 60, 60, 98, 98, 118, 118, 123, 123, 163, 163, 194, 194, 196, 196, 219, 219, 228, 228, 230, 230, 246, 246, 274, 274, 280, 280, 317, 317, 331, 331, 365, 365, 366, 366, 383, 383, 394, 394, 416, 416, 435, 435, 465, 465, 474, 474, 489, 489, 509, 509, 564, 564], "X": [40, 40, 116, 116, 132, 132, 140, 140, 149, 149, 162, 162, 184, 184, 201, 201, 209, 209, 233, 233, 249, 249, 255, 255, 271, 271, 294, 294, 300, 300, 306, 306, 328, 328, 346, 346, 371, 371, 390, 390, 401, 401, 432, 432, 445, 445, 467, 467, 518, 518, 527, 527, 574, 574], "R": [63, 63, 115, 115, 121, 121, 134, 134, 152, 152, 186, 186, 196, 196, 202, 202, 213, 213, 222, 222, 228, 228, 254, 254, 272, 272, 281, 281, 297, 297, 309, 309, 334, 334, 343, 343, 377, 377, 394, 394, 424, 424, 427, 427, 433, 433, 459, 459, 508, 508, 550, 550, 563, 563]}, "dispersion_cm-1": {"(ζ, 0, 0)": {"ζ = 0": [-54, -54, 0, 0, 0, 76, 117, 117, 129, 166, 176, 176, 183, 194, 194, 205, 213, 213, 219, 220, 242, 251, 255, 264, 281, 283, 287, 287, 309, 328, 332, 343, 344, 344, 349, 371, 377, 381, 382, 398, 404, 416, 420, 432, 449, 465, 465, 474, 497, 498, 500, 513, 553, 600], "ζ = 1/8*": [-58, -41, 46, 49, 56, 84, 115, 121, 127, 165, 172, 176, 184, 189, 198, 206, 210, 211, 216, 231, 247, 250, 256, 262, 275, 281, 283, 289, 314, 327, 331, 336, 337, 346, 351, 374, 376, 378, 378, 395, 402, 404, 422, 432, 445, 456, 473, 481, 499, 499, 505, 522, 548, 598], "ζ = 1/4*": [-52, 31, 85, 87, 99, 110, 115, 126, 133, 162, 163, 172, 176, 182, 206, 207, 209, 209, 224, 237, 240, 250, 257, 259, 272, 277, 284, 294, 314, 316, 316, 326, 336, 336, 359, 360, 368, 381, 385, 385, 391, 413, 418, 437, 439, 442, 475, 489, 505, 508, 517, 532, 541, 594], "ζ = 1/2": [40, 40, 116, 116, 132, 132, 140, 140, 149, 149, 162, 162, 184, 184, 201, 201, 209, 209, 233, 233, 249, 249, 255, 255, 271, 271, 294, 294, 300, 300, 306, 306, 328, 328, 346, 346, 371, 371, 390, 390, 401, 401, 432, 432, 445, 445, 467, 467, 518, 518, 527, 527, 574, 574]}, "(ζ, ζ, 0)": {"ζ = 0": [-54, -54, 0, 0, 0, 76, 117, 117, 129, 166, 176, 176, 183, 194, 194, 205, 213, 213, 219, 220, 242, 251, 255, 264, 281, 283, 287, 287, 309, 328, 332, 343, 344, 344, 349, 371, 377, 381, 382, 398, 404, 416, 420, 432, 449, 465, 465, 474, 497, 498, 500, 513, 553, 600], "ζ = 1/4*": [-71, -17, 66, 97, 120, 121, 124, 129, 136, 162, 165, 182, 183, 186, 189, 194, 204, 219, 221, 223, 236, 238, 243, 257, 275, 276, 285, 292, 309, 310, 317, 328, 339, 356, 356, 359, 373, 377, 378, 403, 410, 420, 422, 433, 459, 466, 470, 473, 476, 489, 519, 533, 535, 581], "ζ = 1/2": [-96, -96, 78, 78, 103, 103, 139, 139, 156, 156, 169, 169, 181, 181, 185, 185, 187, 187, 190, 190, 228, 228, 256, 256, 286, 286, 290, 290, 319, 319, 345, 345, 356, 356, 372, 372, 382, 382, 408, 408, 418, 418, 434, 434, 466, 466, 477, 477, 484, 484, 490, 490, 511, 511]}, "(0, 0, ζ)": {"ζ = 0": [-54, -54, 0, 0, 0, 76, 116, 116, 129, 166, 176, 176, 183, 194, 194, 205, 205, 213, 213, 219, 242, 251, 255, 255, 264, 281, 287, 287, 311, 328, 328, 344, 344, 344, 349, 377, 381, 381, 398, 404, 416, 416, 420, 449, 465, 465, 474, 474, 492, 497, 500, 513, 553, 565], "ζ = 1/4*": [-61, -61, 45, 45, 63, 82, 117, 117, 117, 169, 169, 172, 177, 195, 195, 211, 211, 212, 217, 217, 222, 246, 246, 268, 280, 284, 284, 284, 286, 329, 329, 335, 352, 352, 371, 377, 377, 379, 395, 401, 416, 416, 424, 445, 465, 465, 474, 474, 489, 494, 502, 513, 558, 565], "ζ = 1/2": [-64, -64, 60, 60, 98, 98, 118, 118, 123, 123, 163, 163, 194, 194, 196, 196, 219, 219, 228, 228, 230, 230, 246, 246, 274, 274, 280, 280, 317, 317, 331, 331, 365, 365, 366, 366, 383, 383, 394, 394, 416, 416, 435, 435, 465, 465, 474, 474, 489, 489, 509, 509, 564, 564]}}, "density_of_states": {"bin_width_cm-1": 40, "percent_of_modes": [1, 2, 5, 8, 11, 11, 8, 9, 8, 10, 8, 7, 6, 4, 2], "percent_imaginary": 2.4}, "mean_frequency_cm-1": null, "zero_point_energy_meV_per_atom": null, "vibrational_entropy_J_per_K_mol_atoms": null, "isochoric_heat_capacity_J_per_K_mol_atoms": null}, "ground_state": {"method": "r²SCAN+U", "program": "our DFT code", "energy_above_hull_meV_per_atom": 33, "magnetic_order": "ferromagnetic", "kind_of_order_is_decided_in_this_method": false}, "notes_on_the_results": {"notes": ["There are imaginary modes at 4 of the 6 wavevectors that were calculated. The lowest calculated mode is 96i cm⁻¹ at M. It has 98% of its kinetic energy on F. F moves furthest. So the crystal would distort at 0 K, unless zero-point motion prevents it. Heat can make such a structure stable, which harmonic phonons can't show.", "The sums over the modes don't count as values, since they need every mode to be real. With every imaginary mode, which is 2.4% of all, taken as a real one of the same size, the sums over the zone give a mean frequency of 297 cm⁻¹, a zero-point energy of 55.2 meV per atom, and at 298 K an entropy of 21.9 and a heat capacity of 20.6 J/(K·mol of atoms).", "The forces are those of its calculated ferromagnetic order at 0 K.", "The remaining notes are on the crystal's structure and ground state.", "The lowest calculated mixture of competing phases rests on the fitted energy of Cr, with which that metal's compounds are usually off by 0.1 eV for each of its atoms, and seldom by over 0.3. Alloys and other metal-rich compounds of Cr are left out in r²SCAN+U, and one of them might lower the mixture.", "The magnetic order is undecided, since the lowest states are too close to rank with confidence.", "The gap depends on the order: in r²SCAN+U and on the same k-points, another state, with opposed spins and no net moment, has a gap that is 0.13 eV wider."]}, "run_times": {"this_property": ["Our DFT code, r²SCAN+U single point (18 atoms, 128 k-points, spin-polarised): 31 s on 4 vCPUs (AMD EPYC).", "Our DFT code, r²SCAN+U single point, 41 runs (spin-polarised): from 23 s (18 atoms, 128 k-points) to 64 s (36 atoms, 64 k-points) on 16 vCPUs (AMD EPYC), summing to 31 min.", "Our DFT code, PBEsol+U single point, 5 runs (18 atoms, spin-polarised): from 8 s (32 k-points, light settings) to 19 s (192 k-points) on 4 vCPUs (AMD EPYC), summing to 59 s.", "Our DFT code, PBEsol+U search for the lowest filling of the orbitals, 2 runs (18 atoms, 16 k-points, spin-polarised, light settings): 5 to 21 s each on 4 vCPUs (AMD EPYC).", "Our DFT code, PBEsol+U relaxation (18 atoms, 75 k-points, spin-polarised, 6 steps): 19 s on 4 vCPUs (AMD EPYC).", "Our DFT code, PBEsol+U single point with band energies (18 atoms, 192 k-points, bands at 58 k-points, spin-polarised): 12 s on 16 vCPUs (AMD EPYC).", "Our DFT code, PBEsol+U single point with band energies (18 atoms, 192 k-points, bands at 17 k-points, spin-polarised): 22 s on 4 vCPUs (AMD EPYC).", "Our DFT code, PBEsol+U DFPT permittivity and Born charges with their ground state (18 atoms, 64 k-points, further k-points of its own for the field's response, spin-polarised): 41 s on 16 vCPUs (AMD EPYC).", "phonopy, phonon spectrum and thermal properties from given force constants (18 atoms): 4 s on 4 vCPUs (AMD EPYC).", "phonopy, phonon density of states from given force constants (18 atoms): 3 s on 4 vCPUs (AMD EPYC).", "phonopy, phonon dispersion from given force constants (18 atoms): 2 s on 4 vCPUs (AMD EPYC).", "Together these used 8.8 vCPU-hours."]}}